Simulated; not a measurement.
{"formula": "SrPd5", "space_group": "P6/mmm", "property": "electron–phonon coupling and superconductivity", "method": {"name": "Harmonic phonons and their coupling to the electrons by linear response in r²SCAN, without spin–orbit coupling, and then the isotropic Eliashberg equations, with an assumed μ* of 0.13, the conventional value (arXiv:cond-mat/9604124), which we take at the phonons' root mean square energy", "program": "dft", "known_error": "In our tests on 39 superconductors it gave 0.3 to 5.5 times the measured transition temperature, and typically 1.3 times, on 20 its λ was typically 1.5 times the value inferred from experiment, and a few metals that hardly superconduct, or don't, got transitions of up to 12 K."}, "notes": ["The mesh of phonons stands for a supercell 13 Å wide. The electrons' smearing of 0.4 eV, with which the phonons were calculated, can hide a weak charge-density wave. For the sums over the Fermi surface, the phonons and their coupling were interpolated onto a much denser mesh.", "Spin fluctuations are left out, and if they are strong here they would lower the transition, or remove it.", "A transition temperature of zero means that none was found down to 0.1 K.", "Our own script gets the gap at 0 K, which is Δ and not 2Δ, from the isotropic transition by Mitrović's fit, the coherence length from that gap, and the penetration depth from λ and the plasma energy, as means over directions for a crystal without defects."], "caution": "Some of these results are doubtful; see the notes after them.", "values": {"electron_phonon_coupling_lambda": 0.37, "lambda_by_the_element_that_moves": {"Sr": 0.05, "Pd": 0.33}, "three_lowest_branches_share_of_lambda_percent": 37, "most_strongly_coupled_share_of_the_zone_that_gives_half_of_lambda_percent": 42, "superconducting_temperature_K": 0.11, "superconducting_temperature_at_other_mu_star_K": {"0.10": 0.3, "0.16": 0}, "superconducting_temperature_anisotropic_K": 0.2, "superconducting_temperature_by_mcmillans_formula_K": 0.13, "superconducting_temperature_by_allen_and_dynes_formula_K": 0.13, "superconducting_gap_meV": 0.017, "london_penetration_depth_nm": 50, "coherence_length_nm": 3800, "sommerfeld_coefficient_with_phonon_enhancement_mJ_per_K2_per_mol_of_formula_units": 17, "states_of_both_spins_at_fermi_level_per_eV_per_atom": 0.87, "plasma_energy_eV": 4.7, "root_mean_square_fermi_speed_1e6_m_per_s": 0.42, "coupling_weighted_logarithmic_mean_phonon_energy_meV": 10, "coupling_weighted_root_mean_square_phonon_energy_meV": 13, "lambda_times_mean_square_phonon_energy_meV2": 63, "phonon_energy_below_which_half_of_lambda_lies_meV": 10, "highest_phonon_energy_meV": 33}, "structure": {"cell": {"a": 5.405, "c": 4.399}, "sites": [["Sr", "1a", 0, 0, 0], ["Pd", "2c", "1/3", "2/3", 0], ["Pd", "3g", 0.5, 0, 0.5]], "relaxed_in": "r²SCAN", "starting_structure": "a measured one from the Crystallography Open Database"}, "ground_state": {"method": "r²SCAN", "program": "dft", "energy_above_hull_meV_per_atom": 0, "magnetic_order": "none"}, "notes_on_the_results": {"notes": ["The anisotropic transition temperature is from equations that let the gap vary over the Fermi surface, and follow the density of states away from the Fermi level. At a quarter of that temperature, the middle 90% of the states at the Fermi level have gaps of 0.011 to 0.039 meV, a spread of 107% of their mean. With a transition under 1 K, that spread is unsure, and isn't among the values.", "With an eighth of the points on the mesh for the Fermi surface, λ comes out within 1%, and the transition within 0.1 K. The full mesh's density of states is within 3% of the converged one. The phonons' own mesh wasn't refined. The phonons were calculated directly at none of the wavevectors that would double the primitive cell, so an instability there could be missed."]}, "run_times": {"this_property": ["r²SCAN single point, 2 runs (6 atoms): 5 s (150 k-points) and 8 s (891 k-points) on 4 vCPUs (AMD EPYC).", "r²SCAN relaxation (6 atoms, 441 k-points, 4 steps): 11 s on 4 vCPUs (AMD EPYC).", "r²SCAN DFPT electron–phonon coupling with its ground state, Boltzmann resistivity and Eliashberg equations (6 atoms, 9×9×9 k-mesh, 3×3×3 q-mesh, 20×20×20 fine k- and q-mesh): 6.4 min on 60 vCPUs (Intel Xeon).", "Together these used 6.5 vCPU-hours."]}}